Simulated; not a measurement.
{"material": "amorphous SiO₂/largely crystalline HfO₂ with an oxide layer of 75% P and 25% Ti", "family": "dipole layers between amorphous silica and largely crystalline hafnia", "design": {"dopant": "P", "codopant": "Ti", "share": 25}, "added_cations_1e14_per_cm2": {"P": 5.44, "Ti": 1.81}, "method": "Learned potentials made this structure. NEP89 quenched the two films, and PET-MAD relaxed them, and then, with every mass set to 25 u, melted the middle of the stack at 5000 K, held it at 3200 K for 4.5 ps, cooled it to 1400 K in 9 ps and then to 100 K, and relaxed it. r²SCAN at 500 eV (PAW, Γ point, dipole correction) then relaxed it for up to 12 steps, towards 0.12 eV/Å. Atoms tagged 0 stayed where the potentials put them, and those tagged 2 moved as one body. The undoped stacks' and crystalline oxides' values were calculated beforehand in the DFT code, with the same PAW files. A threshold shift is the vacuum step of a blank, which is the same stack with a layer of HfO₂, less this stack's. Each film's order is measured by the strongest Bragg peak of its outermost 12 cations, which is 1 in a perfect crystal. With only that many atoms, even a glass has a sizeable peak by chance. They are mostly atoms that are held during the melt, so either film can be less ordered nearer the layer. A cell counts only if a chain of bonds to oxygen joins the silica to the hafnia. By our own rule, a bond is within 1.25 times the sum of two covalent radii, or 3.1 Å for Ag, Cd, Hg, Tl, Pb, Bi and Po. This test wasn't applied to the blank's cells, or to those of the check against measurements. In trials with P alone, no chain of bonds joined the silica to the hafnia in 3 of 16 cells. The shift of such a cell is that of two separate faces with the oxide between them, and not of a bonded gate stack.", "check_against_measurements": "This method missed its check: for six elements, differences between mean shifts were 0.32 V off, where 0.25 was allowed and predicting no change gives 0.44. That supports a large change's direction, and not its size. The other quantities are unchecked. No measured shift was compared for P. Measured with Ti alone, in other stacks: about +0.25 V for 1 nm of its oxide (Maeng et al., Applied Physics Letters 96, 082905, 2010).", "limits": "There is no silicon channel, gate metal or fixed charge, and the layer was put at the interface by hand. The potentials have no explicit long-range electrostatics. PET-MAD's energies favour large dipoles more than r²SCAN's do, so it probably exaggerates differences between layers. The slab's free faces can set its gap. The melt's height is fixed by an assumed volume for each oxide, which the added thickness mostly repeats.", "zero_of_the_shifts": "The blank only adds HfO₂ to HfO₂, which should shift nothing, yet its vacuum step lies 0.26 ± 0.05 V from that of the stack with no layer, for an unknown cause. So the zero of these shifts is unsure by about that much, and those from the blank were mostly more negative than the measured ones.", "threshold_shift_of_all_cells_V": {"mean": -0.419, "standard_error": 0.09, "cells": 112, "mean_from_the_stack_with_no_layer": -0.178}, "r2SCAN": {"vacuum_step_hafnia_less_silica_eV": 0.09, "slab_gap_eV": 1.903, "highest_filled_state_shares": {"Si": 0.0, "O": 0.95, "Hf": 0.05, "P": 0.0, "Ti": 0.0}, "lowest_empty_state_shares": {"Si": 0.0, "O": 0.2, "Hf": 0.03, "P": 0.0, "Ti": 0.77}, "threshold_shift_V": -1.251, "largest_force_left_eV_per_angstrom": 0.09, "dopants": {"P": {"effective_coordination_number": 3.92, "oxygen_bond_angstrom": 1.534, "share_of_its_oxygens_on_Si": 0.09, "share_of_its_oxygens_on_Hf": 0.7}, "Ti": {"effective_coordination_number": 4.18, "oxygen_bond_angstrom": 1.904, "share_of_its_oxygens_on_Si": 0.0, "share_of_its_oxygens_on_Hf": 0.56}}, "strongest_Bragg_peak_of_the_outermost": {"Hf": 0.95, "Si": 0.61}, "fewest_bonds_to_cut_to_part_the_films": 2, "Si_O_Si_bridges": 47, "oxygens_on_one_Si": 2, "O_O_bonds": 0}, "structure_from_the_learned_potentials": {"cell_angstrom": [10.5, 10.5, 30.0], "elements": "Si Si O O Si O Si O Si Si O O O O O O Si O O Si O O Si O O O O O Si O O O O Si O O Si Si O O Si O Si Si O O Si Si O O O O O O Si O O O O O O O Si O O Si O Si Si O O Si O O O O O O Hf O Hf O O O Hf O O O O O O O Hf O O Hf O O O Hf O Hf Hf Hf Hf O Hf O Hf Hf O Hf O O O O O Hf O O Hf Hf O O Hf Hf O O O O O O O O O Hf Hf O O O Hf O Hf Hf O O P O O O P O O O O O O O O O P O O O P P Ti O Ti O P", "tags": "010100001110000111011110010011111110011000011100010101100011100111101110222111122111211111221222111121221221211221212112212121111211122211211112111111111111111111111111111", "positions_angstrom": [[4.026, 0.804, 5.974], [8.101, 3.867, 11.58], [7.85, 9.579, 5.128], [7.674, 6.715, 9.734], [6.425, 9.243, 5.886], [7.815, 1.216, 8.342], [9.622, 6.257, 5.803], [5.628, 2.714, 8.621], [4.74, 7.852, 10.731], [2.777, 2.485, 10.54], [1.306, 5.458, 11.508], [0.784, 2.546, 5.283], [5.471, 4.987, 5.334], [0.204, 5.222, 5.103], [9.85, 6.064, 7.422], [5.288, 7.72, 9.191], [6.966, 2.167, 9.342], [1.929, 9.836, 9.288], [6.724, 6.075, 7.395], [6.322, 6.484, 8.882], [10.428, 4.384, 9.561], [3.653, 3.76, 10.102], [0.468, 4.146, 11.091], [9.876, 7.841, 5.456], [8.093, 5.905, 5.294], [4.336, 9.354, 11.197], [2.8, 4.302, 5.222], [1.184, 4.244, 7.296], [7.485, 6.861, 11.345], [6.482, 1.212, 10.55], [1.613, 6.238, 8.969], [2.217, 1.93, 9.14], [7.418, 2.7, 12.488], [4.713, 4.023, 8.911], [5.603, 5.193, 9.535], [3.598, 0.368, 7.507], [8.024, 10.09, 8.251], [1.905, 6.593, 10.536], [5.977, 7.378, 11.675], [4.524, 2.376, 5.818], [1.084, 0.961, 5.586], [5.212, 10.276, 5.502], [9.383, 9.387, 5.698], [8.743, 9.479, 11.135], [9.664, 3.833, 11.957], [3.671, 1.427, 11.371], [1.238, 4.073, 5.684], [2.177, 0.593, 8.296], [4.113, 4.438, 7.475], [5.886, 0.562, 12.897], [6.049, 7.687, 5.487], [3.452, 6.886, 10.865], [2.629, 0.649, 5.106], [7.946, 9.471, 9.731], [7.074, 1.196, 12.039], [6.734, 9.429, 7.488], [9.28, 9.691, 7.303], [1.032, 0.646, 7.174], [7.81, 3.389, 10.031], [1.462, 2.902, 11.353], [1.036, 7.898, 10.861], [10.432, 10.447, 5.005], [4.257, 4.004, 5.918], [8.263, 0.127, 12.173], [7.626, 5.369, 11.955], [1.165, 9.469, 10.661], [10.181, 10.029, 10.687], [0.467, 5.274, 8.316], [3.475, 10.453, 12.014], [8.558, 8.005, 11.808], [1.917, 10.1, 11.935], [6.55, 6.152, 5.801], [5.451, 9.776, 24.183], [7.917, 8.356, 22.841], [2.902, 9.899, 24.297], [6.506, 10.19, 20.561], [7.095, 5.017, 18.661], [0.252, 1.183, 22.304], [8.248, 6.374, 17.574], [10.425, 9.927, 24.34], [9.753, 1.352, 23.987], [4.578, 5.988, 19.471], [0.113, 8.178, 22.21], [5.76, 9.479, 14.799], [9.52, 4.69, 23.854], [9.523, 6.362, 19.252], [9.438, 3.699, 19.845], [8.158, 2.434, 15.313], [1.637, 3.059, 20.572], [1.285, 6.536, 20.581], [3.013, 6.557, 24.224], [7.941, 4.504, 22.67], [5.472, 1.509, 20.222], [0.517, 3.016, 24.133], [8.386, 6.382, 24.314], [6.673, 9.961, 22.614], [3.575, 0.898, 19.704], [1.244, 2.413, 18.144], [5.38, 5.053, 22.255], [3.162, 9.072, 18.028], [5.481, 1.3, 22.378], [5.552, 7.573, 20.06], [4.156, 8.239, 23.735], [1.846, 3.012, 22.608], [0.066, 8.106, 19.998], [2.669, 8.266, 22.321], [1.558, 9.962, 22.69], [1.999, 6.335, 15.942], [4.208, 1.052, 23.987], [1.695, 1.181, 19.795], [9.192, 0.82, 18.12], [9.578, 8.031, 23.892], [0.326, 6.442, 24.196], [7.218, 6.488, 20.826], [2.747, 4.804, 22.38], [1.256, 9.814, 20.442], [5.734, 1.743, 24.995], [0.575, 4.733, 19.936], [6.705, 2.931, 20.779], [8.604, 2.962, 24.696], [6.882, 6.331, 22.797], [7.791, 4.489, 20.457], [7.992, 0.872, 23.266], [6.638, 8.12, 18.333], [4.276, 4.94, 23.889], [9.246, 1.025, 16.236], [6.428, 1.022, 18.488], [1.759, 0.136, 17.782], [5.427, 8.192, 22.043], [3.432, 3.016, 24.058], [3.961, 8.673, 19.672], [8.957, 9.175, 20.176], [3.995, 7.671, 16.869], [5.505, 6.768, 24.171], [2.686, 1.148, 22.466], [1.64, 6.466, 22.626], [5.151, 4.774, 18.1], [5.282, 1.441, 15.08], [5.964, 4.295, 24.675], [0.152, 4.768, 22.152], [5.034, 1.564, 17.119], [8.376, 4.66, 16.385], [7.774, 9.947, 18.818], [6.794, 2.809, 23.756], [9.113, 8.521, 17.639], [5.326, 7.181, 14.575], [7.402, 3.714, 15.716], [3.47, 5.255, 14.179], [0.678, 1.391, 15.877], [3.858, 4.722, 16.423], [5.175, 0.215, 14.215], [1.379, 5.246, 18.105], [3.092, 1.831, 16.5], [6.683, 4.398, 14.532], [6.041, 6.114, 16.667], [10.152, 6.412, 16.644], [1.588, 3.896, 15.366], [4.714, 2.924, 18.694], [7.842, 7.667, 15.748], [9.647, 9.62, 15.369], [1.046, 6.429, 17.203], [6.271, 3.277, 16.692], [7.6, 10.063, 16.527], [4.651, 10.051, 17.106], [2.623, 4.917, 15.423], [8.607, 8.897, 16.213], [5.569, 8.14, 16.257], [1.361, 7.769, 17.973], [5.221, 5.542, 15.011], [3.737, 10.467, 13.648], [1.706, 1.525, 16.989]]}, "structure_after_r2SCAN": {"cell_angstrom": [10.5, 10.5, 30.0], "elements": "Si Si O O Si O Si O Si Si O O O O O O Si O O Si O O Si O O O O O Si O O O O Si O O Si Si O O Si O Si Si O O Si Si O O O O O O Si O O O O O O O Si O O Si O Si Si O O Si O O O O O O Hf O Hf O O O Hf O O O O O O O Hf O O Hf O O O Hf O Hf Hf Hf Hf O Hf O Hf Hf O Hf O O O O O Hf O O Hf Hf O O Hf Hf O O O O O O O O O Hf Hf O O O Hf O Hf Hf O O P O O O P O O O O O O O O O P O O O P P Ti O Ti O P", "tags": "010100001110000111011110010011111110011000011100010101100011100111101110222111122111211111221222111121221221211221212112212121111211122211211112111111111111111111111111111", "positions_angstrom": [[4.026, 0.804, 5.974], [8.122, 3.875, 11.606], [7.85, 9.579, 5.128], [7.665, 6.707, 9.751], [6.425, 9.243, 5.886], [7.815, 1.216, 8.342], [9.622, 6.257, 5.803], [5.628, 2.714, 8.621], [4.755, 7.911, 10.723], [2.765, 2.491, 10.53], [1.364, 5.479, 11.478], [0.784, 2.546, 5.283], [5.471, 4.987, 5.334], [0.204, 5.222, 5.103], [9.85, 6.064, 7.422], [5.305, 7.746, 9.186], [6.951, 2.148, 9.388], [1.852, 9.878, 9.312], [6.724, 6.075, 7.395], [6.321, 6.492, 8.884], [10.426, 4.41, 9.568], [3.663, 3.757, 10.111], [0.485, 4.182, 11.093], [9.876, 7.841, 5.456], [8.093, 5.905, 5.294], [4.46, 9.432, 11.214], [2.8, 4.302, 5.222], [1.184, 4.244, 7.296], [7.462, 6.85, 11.364], [6.429, 1.265, 10.655], [1.641, 6.227, 8.931], [2.235, 1.948, 9.112], [7.489, 2.727, 12.556], [4.714, 4.022, 8.913], [5.581, 5.212, 9.529], [3.598, 0.368, 7.507], [8.024, 10.09, 8.251], [1.878, 6.643, 10.49], [5.946, 7.354, 11.676], [4.524, 2.376, 5.818], [1.084, 0.961, 5.586], [5.212, 10.276, 5.502], [9.383, 9.387, 5.698], [8.681, 9.495, 11.199], [9.687, 3.906, 11.97], [3.613, 1.409, 11.368], [1.238, 4.073, 5.684], [2.177, 0.593, 8.296], [4.113, 4.438, 7.475], [5.897, 0.878, 13.278], [6.049, 7.687, 5.487], [3.391, 7.054, 10.835], [2.629, 0.649, 5.106], [7.983, 9.491, 9.738], [6.995, 1.244, 12.174], [6.734, 9.429, 7.488], [9.28, 9.691, 7.303], [1.032, 0.646, 7.174], [7.811, 3.368, 10.066], [1.449, 2.912, 11.334], [0.888, 7.883, 10.73], [10.432, 10.447, 5.005], [4.257, 4.004, 5.918], [8.073, 0.059, 12.247], [7.604, 5.364, 11.974], [1.094, 9.459, 10.681], [10.144, 10.086, 10.882], [0.467, 5.274, 8.316], [3.476, 10.435, 12.017], [8.521, 8.001, 11.826], [1.964, 9.936, 11.938], [6.55, 6.152, 5.801], [4.765, 9.664, 24.769], [7.23, 8.245, 23.426], [2.215, 9.788, 24.882], [5.911, 10.074, 21.126], [6.544, 4.905, 19.204], [-0.443, 1.076, 22.898], [7.678, 6.301, 18.155], [9.738, 9.816, 24.925], [9.066, 1.241, 24.572], [4.033, 5.93, 19.901], [-0.569, 8.04, 22.788], [5.596, 9.534, 14.973], [8.833, 4.579, 24.439], [8.932, 6.293, 19.828], [8.801, 3.616, 20.411], [7.702, 2.382, 15.802], [0.945, 2.942, 21.151], [0.681, 6.433, 21.154], [2.326, 6.445, 24.81], [7.254, 4.393, 23.255], [4.882, 1.383, 20.748], [-0.17, 2.904, 24.719], [7.699, 6.271, 24.9], [5.986, 9.849, 23.199], [2.978, 0.893, 20.476], [0.807, 2.258, 18.689], [4.7, 4.931, 22.835], [2.673, 8.829, 18.24], [4.794, 1.189, 22.963], [4.967, 7.51, 20.594], [3.47, 8.127, 24.32], [1.159, 2.9, 23.193], [-0.521, 8.022, 20.616], [1.982, 8.154, 22.906], [0.871, 9.851, 23.276], [1.435, 6.149, 16.486], [3.521, 0.941, 24.573], [1.117, 1.069, 20.396], [8.644, 0.769, 18.674], [8.892, 7.92, 24.477], [-0.361, 6.331, 24.781], [6.56, 6.376, 21.402], [2.06, 4.692, 22.966], [0.625, 9.721, 21.06], [5.047, 1.631, 25.581], [-0.06, 4.64, 20.519], [6.072, 2.828, 21.318], [7.917, 2.851, 25.281], [6.196, 6.219, 23.383], [7.158, 4.385, 21.046], [7.305, 0.761, 23.851], [6.201, 7.998, 18.959], [3.589, 4.828, 24.474], [8.745, 0.968, 16.804], [5.782, 0.804, 18.988], [1.355, -0.03, 18.322], [4.718, 8.1, 22.581], [2.746, 2.905, 24.644], [3.462, 8.649, 19.911], [8.38, 9.103, 20.781], [3.578, 7.541, 17.018], [4.818, 6.657, 24.757], [2.0, 1.036, 23.052], [0.953, 6.355, 23.212], [4.626, 4.648, 18.592], [4.834, 1.393, 15.431], [5.278, 4.184, 25.261], [-0.542, 4.69, 22.722], [4.579, 1.446, 17.51], [7.845, 4.6, 16.909], [7.224, 9.842, 19.406], [6.107, 2.698, 24.341], [8.628, 8.471, 18.214], [5.039, 7.171, 14.929], [6.908, 3.644, 16.214], [3.0, 5.317, 14.71], [0.19, 1.248, 16.464], [3.363, 4.595, 16.91], [5.026, 0.3, 14.42], [0.741, 5.079, 18.655], [2.618, 1.66, 16.99], [6.156, 4.312, 15.037], [5.549, 6.012, 17.157], [9.588, 6.347, 17.2], [1.193, 3.74, 15.724], [4.188, 2.766, 19.113], [7.317, 7.629, 16.33], [9.141, 9.551, 15.943], [0.483, 6.269, 17.741], [5.803, 3.147, 17.192], [7.076, 9.986, 17.091], [4.206, 9.88, 17.317], [2.156, 4.814, 15.903], [8.113, 8.839, 16.802], [5.146, 8.221, 16.505], [0.905, 7.597, 18.46], [4.764, 5.562, 15.514], [3.707, 10.494, 13.636], [1.254, 1.358, 17.547]]}, "notes_on_the_results": {"note": "This is one small cell. Its step scatters from cell to cell by 0.6 to 1.2 V, depending on the layer, so only the mean of many is a prediction. A state's shares are as the DFT code divides it among the atoms, and another division would give other shares. In 32 of the 112 cells in the mean, cutting 3 bonds or fewer would part the two films. The other 80 have a mean shift of −0.44 ± 0.11 V."}, "run_times": ["melt and quench of 2 cells with the learned potential PET-MAD, 64 runs (171 atoms): 2,286 to 6,537 s each on 4 vCPUs (AMD EPYC, Intel Xeon).", "r²SCAN relaxation, 127 runs (171 atoms): 95 to 1,172 s each on 16 vCPUs (AMD EPYC, Intel Xeon).", "HSE06 single point, 3 runs (171 atoms): 509 to 821 s each on 16 vCPUs (AMD EPYC, Intel Xeon)."]}